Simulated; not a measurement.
{"formula": "Sr2CaTi3O9", "space_group": "Fmm2", "property": "spin–orbit splittings at the band edges", "method": {"name": "r²SCAN with spin–orbit coupling", "program": "dft", "known_error": "In our tests on 11 semiconductors with no atom heavier than tellurium, r²SCAN's split-off energies were typically 5% under the measured ones (in Carrier and Wei, arXiv:cond-mat/0403409), while its gaps are usually too narrow, and its spin splittings have had only one test against measurement (Sakano et al., arXiv:1205.3005)."}, "notes": ["The bands, and so the gap, were made self-consistent with spin–orbit coupling, with no atom moved.", "Coordinates of k are in the reciprocal axes of the conventional cell.", "The remaining notes are on the crystal's structure and ground state.", "The gap in r²SCAN is typically 20 to 30% too narrow, by our tests."], "structure": {"cell": {"a": 7.729, "b": 23.17, "c": 7.829}, "sites": [["Sr", "4a", 0, 0, -0.0012], ["Sr", "4a", 0, 0, 0.5], ["Sr", "8c", 0, 0.1676, 0.0068], ["Ca", "8c", 0, 0.1663, 0.5092], ["Ti", "8b", 0.25, 0.25, 0.2598], ["Ti", "16e", 0.2492, 0.0844, 0.7555], ["O", "8b", 0.25, 0.25, 0.0036], ["O", "8c", 0, 0.073, 0.7412], ["O", "8c", 0, 0.0967, 0.2682], ["O", "8c", 0, 0.236, 0.264], ["O", "8d", 0.2187, 0, 0.2501], ["O", "16e", 0.2087, 0.1672, 0.7435], ["O", "16e", 0.2388, 0.0844, 1.0005]], "relaxed_in": "r²SCAN", "starting_structure": "a calculated one from the Alexandria database"}, "values": {"r²SCAN_gap_without_the_coupling_eV": 2.49, "r²SCAN_gap_with_the_coupling_eV": 2.49, "valence_top_at": "zone-boundary point k = (0, 1, 0)", "conduction_bottom_at": "near k = (0, 0.33, 0)", "valence_spin_splitting_meV": 0, "valence_spin_splitting_coefficient_α_eV_Å": "under 0.05", "conduction_spin_splitting_meV": 7}, "ground_state": {"method": "r²SCAN", "program": "dft", "energy_above_hull_meV_per_atom": 13, "magnetic_order": "none"}, "notes_on_the_results": {"notes": ["Without the coupling, neither edge is a threefold level that lies clear of the other bands, so no split-off energy is given.", "Spins at the valence edge: the band's two branches lie within 1 meV of each other. Near the zone-boundary point k = (0, 1, 0) they have no splitting that is linear in k, or one with a coefficient under 0.05 eV Å.", "Spins at the conduction edge: the band's two branches lie 6.7 meV apart. The edge lies 0.090 Å⁻¹ from Γ, where time reversal makes them meet, and 6.1 meV lower than the band there. The mean of the two branches is lower at the edge too, and without the coupling the edge already lies 0.09 Å⁻¹ from Γ. So it has been moved by something besides the splitting, and no linear coefficient describes it. Close to Γ the band's branches part by 2αk, with α of 0.12 eV Å along [0 1 0] and next to nothing across it, which doesn't count as the edge's."]}, "run_times": {"this_property": ["r²SCAN+SOC single point with band energies (30 atoms, 25 k-points, with a search for the band edges over many further k-points): 88 s on 16 vCPUs (AMD EPYC)."]}}